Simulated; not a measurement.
{"material": "amorphous Ta₅₁Si₃₁Ti₁₀Ga₈ oxide", "family": "optical oxide films and glasses", "design": {"base": "Ta", "second": "Ga", "second_percent": 8, "third": "Si", "third_percent": 31, "fourth": "Ti", "fourth_percent": 10}, "nominal_atomic_percent": {"Ga": 2.49, "O": 68.9, "Si": 9.64, "Ta": 15.86, "Ti": 3.11}, "method": "One cell of this glass, which learned potentials quenched from the melt and DFT then relaxed. One cell's values scatter about the glass's. Springs kept the hot anions from pairing. So fast a quench leaves more disorder than a real glass has, and the composition may really crystallise or unmix. VASP then calculated the cells in r²SCAN+rVV10 at one k-point, without spin. A cell counts as relaxed if no force is over 0.15 eV/Å. A learned potential proposes how the ions follow a strain or a field, and directions in which it slides are pinned. That can leave one cell's modulus a fifth too high. The moduli are Voigt's averages, an upper bound. Neighbours are counted within 1.32 times the cation's usual distance to its three nearest anions, and their means are over the cations. The mean bond length averages each kind of bond's median. The formation energy is from the elements' crystals and molecules, whose runs had their own cutoff and k-meshes, with no correction. The electrons' responses are plain r²SCAN's. The spectrum is of independent electrons on a finer mesh, with the empty bands raised by HSE06's shift. Tauc's line is fitted where α is 30,000 to 200,000 per cm, and no gap is given where it ends well below the cells' lowest transitions. The index is at 633 nm, from ε∞ in a finite field, with that spectrum's dispersion.", "check_against_measurements": {"summary": "Against measurements on dense films and bulk glasses of oxides and oxynitrides, this method's mean error, and its root-mean-square error in a change, were: density 1% low and 5% (45 cases); Young's modulus 18% low and 21% (29 cases); index 1% high and 3% (34 cases); dielectric constant κ 3% low and 37% (76 cases); Tauc gap 13% low and 23% (31 cases, and 1 with no value). Over amorphous materials of all sorts, they were 1% high and 2% for 50 bond lengths, and 1% high and 13% for 53 coordination numbers. No formation energy or thermal conductivity was compared.", "properties": {"density": {"bar": "met", "least_change_taken_as_resolved": "12%"}, "Young's modulus": {"bar": "missed, with an error in a change of 21% (23% among films), against a bar of 11% and 64% for predicting no change", "least_change_taken_as_resolved": "26%"}, "refractive index": {"bar": "missed, with an error in a change of 4.1% among films, against a bar of 3.5% and 19% for predicting no change", "least_change_taken_as_resolved": "7%"}, "dielectric constant κ": {"bar": "missed, with an error in a change of 37% (45% among films), against a bar of 15% and 90% for predicting no change", "least_change_taken_as_resolved": "57%"}, "Tauc gap": {"bar": "missed, with an error in a change of 23%, against a bar of 9% and 39% for predicting no change", "least_change_taken_as_resolved": "26%"}, "mean bond length": {"bar": "missed, with an error in a change of 2.7% among films, against a bar of 2% and 22% for predicting no change", "least_change_taken_as_resolved": "4%"}, "mean coordination number": {"bar": "missed, with an error in a change of 13% (15% among films), against a bar of 10% and 69% for predicting no change", "least_change_taken_as_resolved": "17%"}}}, "atoms_in_the_cell": {"Ga": 3, "O": 66, "Si": 9, "Ta": 15, "Ti": 3}, "density_g_per_cm3": 5.597, "mean_coordination": 5.067, "mean_bond_length_angstrom": 1.873, "formation_energy_ev_per_atom": -2.939, "failures": ["It gave no elastic constants. They came out unstable, which this method's noise can cause."], "structure_from_the_learned_potential": {"cubic_cell_side_angstrom": 11.019, "positions_angstrom": {"Ga": [[2.859, 0.113, 3.507], [6.28, 10.578, 7.787], [6.273, 1.225, 0.942]], "O": [[6.858, 7.042, 6.864], [5.784, 6.444, 3.701], [7.365, 3.599, 5.672], [6.873, 9.452, 9.106], [8.345, 10.363, 4.246], [0.704, 6.967, 4.894], [4.569, 1.582, 0.478], [6.91, 3.457, 8.176], [3.819, 7.826, 5.656], [10.928, 0.31, 4.997], [1.77, 1.529, 3.63], [10.455, 6.612, 0.366], [5.181, 3.213, 4.27], [2.28, 5.924, 3.133], [0.615, 2.443, 7.625], [4.218, 5.755, 1.314], [9.51, 9.102, 9.919], [7.94, 7.234, 10.349], [9.072, 4.438, 0.666], [1.021, 5.181, 6.645], [6.387, 8.771, 5.147], [7.738, 3.518, 2.771], [2.515, 3.056, 0.312], [8.659, 7.173, 4.802], [2.4, 0.308, 6.767], [6.597, 0.95, 5.338], [3.418, 10.696, 1.886], [4.549, 3.237, 9.445], [0.469, 4.233, 1.238], [5.953, 8.057, 0.479], [8.48, 1.563, 7.16], [2.725, 1.381, 9.403], [0.627, 7.787, 9.288], [3.326, 9.189, 10.633], [0.926, 4.125, 9.621], [9.45, 3.895, 7.04], [9.875, 5.439, 8.896], [0.549, 10.026, 0.742], [10.558, 10.978, 7.569], [6.496, 1.071, 2.812], [4.003, 7.963, 2.221], [4.963, 5.276, 6.021], [2.893, 4.074, 5.143], [7.826, 10.04, 6.835], [9.972, 9.251, 5.926], [1.182, 10.136, 9.143], [7.837, 7.389, 2.239], [0.249, 3.776, 4.231], [4.612, 2.837, 6.857], [9.49, 7.796, 7.733], [8.675, 10.776, 0.487], [9.059, 1.848, 4.624], [5.845, 9.567, 2.625], [1.908, 7.323, 0.867], [10.243, 8.466, 3.213], [5.796, 1.11, 8.492], [4.237, 10.656, 4.709], [9.957, 5.882, 2.796], [6.125, 10.505, 0.293], [1.971, 9.607, 4.215], [0.122, 1.865, 10.739], [10.352, 1.306, 2.226], [1.388, 8.916, 6.652], [6.641, 5.098, 1.067], [7.34, 2.533, 0.342], [4.664, 9.807, 7.28]], "Si": [[5.478, 2.659, 8.245], [4.44, 3.813, 5.592], [3.651, 2.31, 10.445], [3.015, 6.678, 1.882], [7.674, 3.846, 1.172], [10.267, 5.311, 1.299], [9.1, 7.237, 3.227], [0.96, 3.288, 11.005], [8.044, 3.133, 7.065]], "Ta": [[1.427, 5.143, 4.693], [0.362, 8.756, 4.715], [0.043, 4.277, 7.929], [10.954, 1.858, 3.881], [1.499, 8.788, 10.698], [7.653, 9.175, 10.676], [5.51, 7.004, 5.476], [1.388, 0.826, 8.201], [3.298, 9.668, 6.095], [6.486, 10.42, 4.13], [6.958, 2.514, 4.179], [5.929, 6.644, 1.789], [9.668, 7.103, 9.702], [4.607, 9.535, 1.09], [9.118, 0.253, 5.904]], "Ti": [[10.338, 0.403, 0.641], [10.946, 9.156, 7.846], [8.205, 8.135, 6.331]]}}, "structure_relaxed_by_dft": {"cubic_cell_side_angstrom": 10.909, "positions_angstrom": {"Ga": [[2.908, 0.231, 3.688], [6.214, 10.364, 7.865], [6.258, 1.19, 0.928]], "O": [[6.919, 6.817, 6.692], [5.817, 6.48, 3.635], [7.28, 3.639, 5.613], [6.967, 9.384, 9.193], [8.2, 10.127, 4.219], [0.641, 6.986, 4.756], [4.507, 0.986, 0.241], [6.856, 3.494, 8.129], [3.767, 7.679, 5.637], [10.732, 0.202, 4.829], [1.806, 1.628, 3.807], [10.336, 6.609, 0.3], [5.061, 2.992, 4.318], [2.257, 5.853, 3.103], [0.582, 2.43, 7.393], [4.166, 5.668, 1.298], [9.559, 8.866, 10.045], [7.772, 7.063, 10.134], [9.011, 4.309, 0.658], [1.051, 5.303, 6.618], [6.269, 8.685, 5.24], [7.567, 3.508, 2.721], [2.552, 2.781, 0.422], [8.494, 7.272, 4.487], [2.323, 0.276, 6.652], [6.737, 0.9, 5.348], [3.37, 10.64, 2.06], [4.568, 3.086, 9.531], [0.542, 4.251, 1.124], [5.723, 8.037, 0.335], [8.498, 1.667, 7.089], [2.664, 1.299, 9.218], [0.612, 7.615, 9.042], [3.121, 9.157, 10.58], [1.212, 4.028, 9.442], [9.392, 4.034, 6.928], [9.838, 5.144, 9.024], [0.58, 9.935, 0.84], [10.389, 10.852, 7.456], [6.351, 1.025, 2.818], [3.859, 7.917, 2.101], [4.886, 5.139, 5.934], [2.782, 3.975, 5.15], [7.745, 9.926, 6.847], [9.845, 9.115, 5.877], [1.04, 10.02, 9.079], [7.881, 7.776, 1.858], [0.164, 3.825, 4.204], [4.517, 2.775, 6.924], [9.34, 7.667, 7.635], [8.684, 10.746, 0.497], [8.944, 1.849, 4.507], [5.687, 9.297, 2.655], [1.824, 7.132, 0.77], [10.239, 8.548, 3.027], [5.86, 1.083, 8.467], [4.312, 10.578, 4.831], [9.776, 5.93, 2.649], [6.272, 10.318, 0.532], [2.057, 9.557, 4.272], [0.152, 1.874, 10.496], [10.396, 1.45, 2.145], [1.371, 8.794, 6.598], [6.671, 5.273, 1.083], [7.009, 2.667, 0.291], [4.566, 9.62, 7.411]], "Si": [[5.475, 2.617, 8.256], [4.316, 3.667, 5.598], [3.605, 2.045, 10.33], [2.925, 6.592, 1.817], [7.54, 3.909, 1.145], [10.18, 5.285, 1.199], [9.043, 7.389, 2.946], [1.066, 3.233, 10.852], [8.007, 3.225, 7.008]], "Ta": [[1.381, 5.153, 4.675], [0.351, 8.802, 4.609], [0.145, 4.248, 7.846], [10.854, 1.886, 3.864], [1.296, 8.626, 10.576], [7.685, 8.99, 10.793], [5.468, 6.843, 5.439], [1.266, 0.794, 8.057], [3.264, 9.49, 6.131], [6.328, 10.271, 4.084], [6.918, 2.487, 4.169], [5.739, 6.743, 1.72], [9.473, 6.919, 9.483], [4.468, 9.61, 1.008], [8.926, 0.259, 5.851]], "Ti": [[10.335, 0.437, 0.615], [10.804, 8.978, 7.74], [8.069, 8.108, 6.074]]}}, "run_times": ["melt and quench on the learned potential PET-MAD-S 1.6 (with VASP's single points, to correct its pressure), 6 runs (96 to 100 atoms): 7,118 to 7,657 s each on 4 vCPUs (AMD EPYC).", "r²SCAN+rVV10 relaxation in VASP, 6 runs (96 to 100 atoms): 1,536 to 2,995 s each on 16 vCPUs (AMD EPYC, Intel Xeon).", "r²SCAN response to a field in VASP, 4 runs (96 to 100 atoms): 1,086 to 2,552 s each on 16 vCPUs (AMD EPYC, Intel Xeon).", "r²SCAN response to a field in VASP (again, by damped steps, as the Born charges had missed their sum rule) (100 atoms): 2,189 s on 16 vCPUs (Intel Xeon).", "r²SCAN+rVV10 force constants in VASP, 4 runs (96 to 100 atoms): 1,283 to 1,474 s each on 16 vCPUs (AMD EPYC).", "r²SCAN+rVV10 elastic constants in VASP, 4 runs (96 to 100 atoms): 1,887 to 3,533 s each on 16 vCPUs (AMD EPYC, Intel Xeon).", "HSE06 levels in VASP, 4 runs (96 to 100 atoms): 169 to 266 s each on 16 vCPUs (AMD EPYC).", "r²SCAN optical spectrum in VASP, 4 runs (96 to 100 atoms): 806 to 955 s each on 16 vCPUs (AMD EPYC, Intel Xeon).", "r²SCAN+rVV10 elastic constants in VASP, with no result, 2 runs: 2,260 to 2,802 s each on 16 vCPUs (AMD EPYC)."]}